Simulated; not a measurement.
{"formula": "CoPd2Te2", "space_group": "Ibam", "property": "phonon spectrum", "method": {"name": "harmonic phonons by finite displacements in r²SCAN", "program": "The DFT code for the forces and phonopy 4.13 for the interpolation, with our own scripts for the force constants and sums", "known_error": "In our tests on crystals that r²SCAN makes magnetic metals, the highest optical frequency at Γ, without any longitudinal shift, was typically 4% from the measured one and at worst 19% (12 crystals), but it gave a stable ferromagnet (hcp Co) a large imaginary mode in two programs."}, "notes": ["The force constants are from frozen waves at 12 distinct wavevectors, on a superlattice that is at least 13 Å across.", "The k-mesh stands for a supercell 45 Å across, and not the 48 or more that we aim at in a metal, to keep within our limits on one calculation's memory and time.", "Its magnetic state has less symmetry than its space group, as has any distortion that comes with it, which can split modes, and where it makes two kinds of one named point, the softer is listed.", "The electrons are smeared by 0.15 eV, which weakens any anomaly that comes from the Fermi surface.", "The sums over the modes are given whether or not the crystal survives to each temperature, and leave out anharmonicity, thermal expansion, the electrons' part and the spins' part.", "The k-points can move a metal's low modes far: in our tests a denser mesh raised one by half in one metal, and made a large imaginary one real in another.", "The spectrum is that of this magnetic state, and weak moments that the real metal lacks could hide an instability.", "An instability that the Fermi surface causes between the calculated wavevectors could be missed, as could a weak one to a uniform strain.", "The Debye temperature is that of a Debye spectrum with the same mean frequency, and can lie far from the usual one, which rests on the sound waves.", "The dispersion's lines are in the reciprocal axes of the conventional cell, and run from Γ up to the wave that doubles the primitive cell. A point with * is interpolated, which is least sure for the lowest branches, and can make a real mode imaginary. The moments make some equivalent directions unlike. Each line is only one of those, and its indices don't say which.", "Wavevectors q are in the reciprocal axes of the conventional cell. After ≡ comes the shortest equivalent one.", "The values leave out spin–orbit coupling.", "The remaining notes are on the crystal's structure and ground state.", "r²SCAN puts the magnetic metals Cr, Fe and Co too low in energy beside many of their compounds, so this crystal's energy above the hull may be too high."], "caution": "The crystal's structure or ground state is in some doubt; see the notes after the results.", "values": {"has_imaginary_modes": false, "highest_frequency_cm-1": 296, "optical_frequencies_at_gamma_cm-1": [70, 76, 80, 82, 88, 93, 95, 104, 105, 106, 115, 117, 122, 129, 133, 139, 155, 157, 160, 164, 170, 211, 224, 230, 238, 255, 295], "frequencies_at_zone_boundary_cm-1": {"q = (1/2, 1/2, 0)": [44, 59, 59, 63, 76, 79, 80, 84, 87, 96, 99, 102, 116, 124, 125, 127, 127, 127, 141, 146, 156, 160, 164, 173, 209, 225, 229, 249, 253, 292], "q = (0, 0, 1) ≡ (0, 1, 0)": [53, 56, 60, 61, 74, 75, 83, 87, 93, 96, 100, 102, 103, 106, 115, 120, 130, 130, 135, 141, 158, 158, 159, 173, 212, 225, 231, 241, 262, 296], "q = (0, 1/2, 1/2)": [60, 60, 66, 67, 82, 82, 91, 92, 95, 95, 98, 98, 104, 105, 121, 121, 132, 132, 147, 153, 163, 163, 165, 169, 224, 225, 254, 255, 258, 258], "q = (1/2, 0, 1/2)": [67, 67, 70, 70, 76, 76, 83, 83, 95, 95, 97, 98, 107, 107, 115, 116, 133, 133, 150, 151, 162, 163, 173, 178, 226, 227, 254, 255, 255, 255]}, "dispersion_cm-1": {"(ζ, 0, 0)": {"ζ = 0": [0, 0, 0, 70, 76, 80, 82, 88, 93, 95, 104, 105, 106, 115, 117, 122, 129, 133, 139, 155, 157, 160, 164, 170, 211, 224, 230, 238, 255, 295], "ζ = 1/2*": [42, 57, 64, 71, 73, 74, 82, 85, 86, 95, 95, 102, 119, 120, 121, 123, 127, 135, 142, 153, 155, 156, 163, 174, 209, 225, 229, 251, 252, 292], "ζ = 1": [53, 56, 60, 61, 74, 75, 83, 87, 93, 96, 100, 102, 103, 106, 115, 120, 130, 130, 135, 141, 158, 158, 159, 173, 212, 225, 231, 241, 262, 296]}, "(0, ζ, 0)": {"ζ = 0": [0, 0, 0, 70, 76, 80, 82, 88, 93, 95, 104, 105, 106, 115, 117, 122, 129, 133, 139, 155, 157, 160, 164, 170, 211, 224, 230, 238, 255, 295], "ζ = 1/2*": [32, 32, 50, 69, 72, 74, 81, 87, 92, 94, 102, 103, 105, 112, 121, 122, 128, 131, 141, 147, 156, 159, 160, 172, 212, 224, 230, 240, 259, 295], "ζ = 1": [53, 56, 60, 61, 74, 75, 83, 87, 93, 96, 100, 102, 103, 106, 115, 120, 130, 130, 135, 141, 158, 158, 159, 173, 212, 225, 231, 241, 262, 296]}, "(0, 0, ζ)": {"ζ = 0": [0, 0, 0, 70, 76, 80, 82, 88, 93, 95, 104, 105, 106, 115, 117, 122, 129, 133, 139, 155, 157, 160, 164, 170, 211, 224, 230, 238, 255, 295], "ζ = 1/2*": [56, 58, 74, 75, 75, 78, 85, 95, 96, 96, 97, 99, 107, 112, 115, 125, 129, 131, 142, 157, 162, 162, 166, 170, 224, 226, 254, 255, 258, 259], "ζ = 1": [53, 56, 60, 61, 74, 75, 83, 87, 93, 96, 100, 102, 103, 106, 115, 120, 130, 130, 135, 141, 158, 158, 159, 173, 212, 225, 231, 241, 262, 296]}}, "density_of_states": {"bin_width_cm-1": 20, "percent_of_modes": [0, 1, 4, 14, 18, 13, 10, 9, 10, 0, 1, 8, 7, 1, 2]}, "mean_frequency_cm-1": 136, "mean_frequency_by_element_cm-1": {"Co": 214, "Pd": 103, "Te": 131}, "debye_temperature_of_the_mean_frequency_K": 261, "widest_gap_cm-1": 30, "branch_groups": [{"branches": 24, "range_cm-1": [0, 179], "kinetic_energy_percent": {"Pd": 50, "Te": 45}}, {"branches": 6, "range_cm-1": [209, 296], "kinetic_energy_percent": {"Co": 79, "Te": 20}}], "zero_point_energy_meV_per_atom": 25.3, "vibrational_free_energy_meV_per_atom": {"50 K": 25, "100 K": 19, "200 K": -4, "298 K": -39, "600 K": -190, "1000 K": -449}, "vibrational_entropy_J_per_K_mol_atoms": {"50 K": 5.1, "100 K": 15.0, "200 K": 29.3, "298 K": 38.7, "600 K": 55.7, "1000 K": 68.4}, "isochoric_heat_capacity_J_per_K_mol_atoms": {"50 K": 9.9, "100 K": 18.1, "200 K": 22.7, "298 K": 23.9, "600 K": 24.7, "1000 K": 24.8}, "isochoric_specific_heat_at_298_K_J_per_g_K": 0.227, "mean_on_site_force_constant_N_per_m": {"Co": 173, "Pd": 74, "Te": 150}, "rms_displacement_along_one_axis_at_298_K_Å": {"Co": 0.079, "Pd": 0.098, "Te": 0.082}, "rms_displacement_along_one_axis_at_0_K_Å": {"Co": 0.04, "Pd": 0.042, "Te": 0.035}, "rms_displacement_by_axis_at_298_K_Å": {"Co": {"a": 0.083, "b": 0.081, "c": 0.073}, "Pd": {"a": 0.094, "b": 0.098, "c": 0.102}, "Te": {"a": 0.082, "b": 0.081, "c": 0.082}}}, "structure": {"cell": {"a": 6.307, "b": 11.152, "c": 5.219}, "sites": [["Co", "4a", 0, 0, 0.25], ["Pd", "8j", 0.1319, 0.3935, 0], ["Te", "8j", 0.2163, 0.1422, 0]], "relaxed_in": "r²SCAN", "starting_structure": "a calculated one from the Materials Project"}, "ground_state": {"method": "r²SCAN", "program": "dft", "energy_above_hull_meV_per_atom": 72, "magnetic_order": "antiferromagnetic", "kind_of_order_is_decided_in_this_method": false}, "notes_on_the_results": {"notes": ["The zone's boundary is listed only where a wave doubles the cell. The softest mode there has 49% of its kinetic energy on Te, 39% on Pd and 12% on Co, and moves the atoms mostly along c.", "The forces are those of its calculated antiferromagnetic order at 0 K.", "The remaining notes are on the crystal's structure and ground state.", "The magnetic order is undecided, since the lowest states are too close to rank with confidence. DFT often gives a metal weak moments that the real one lacks, so this one's may not be real."]}, "run_times": {"this_property": ["r²SCAN single point, 205 runs (spin-polarised): from 89 s (20 atoms, 240 k-points) to 23 min (40 atoms, 120 k-points) on 16 vCPUs, summing to 24 h.", "phonopy, phonon spectrum and thermal properties from given force constants (10 atoms): 2 s on 4 vCPUs (AMD EPYC).", "phonopy, phonon density of states from given force constants (10 atoms): 2 s on 4 vCPUs (AMD EPYC).", "phonopy, phonon dispersion from given force constants (10 atoms): 2 s on 4 vCPUs (AMD EPYC).", "Together these used 386 vCPU-hours."]}}